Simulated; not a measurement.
{"material": "amorphous SiO₂/largely crystalline HfO₂ with an oxide layer of 50% Nb and 50% Ti", "family": "dipole layers between amorphous silica and largely crystalline hafnia", "design": {"dopant": "Nb", "codopant": "Ti", "share": 50}, "added_cations_1e14_per_cm2": {"Nb": 3.63, "Ti": 3.63}, "method": "Learned potentials made this structure. NEP89 quenched the two films, and PET-MAD relaxed them, and then, with every mass set to 25 u, melted the middle of the stack at 5000 K, held it at 3200 K for 4.5 ps, cooled it to 1400 K in 9 ps and then to 100 K, and relaxed it. r²SCAN at 500 eV (PAW, Γ point, dipole correction) then relaxed it for up to 12 steps, towards 0.12 eV/Å. Atoms tagged 0 stayed where the potentials put them, and those tagged 2 moved as one body. The undoped stacks' and crystalline oxides' values were calculated beforehand in the DFT code, with the same PAW files. A threshold shift is the vacuum step of a blank, which is the same stack with a layer of HfO₂, less this stack's.", "check_against_measurements": "This method missed its check: for six elements, differences between mean shifts were 0.32 V off, where 0.25 was allowed and predicting no change gives 0.44. That supports a large change's direction, and not its size. The other quantities are unchecked. No measured shift was compared for Nb. Measured with Ti alone, in other stacks: about +0.25 V for 1 nm of its oxide (Maeng et al., Applied Physics Letters 96, 082905, 2010).", "limits": "There is no silicon channel, gate metal or fixed charge, and the layer was put at the interface by hand. The potentials have no explicit long-range electrostatics. PET-MAD's energies favour large dipoles more than r²SCAN's do, so it probably exaggerates differences between layers. The slab's free faces can set its gap. The melt's height is fixed by an assumed volume for each oxide, which the added thickness mostly repeats.", "note": "This is one small glass. Its step scatters from glass to glass by 0.6 to 1.2 V, depending on the layer, so only the mean of many is a prediction. A state's shares are as the DFT code divides it among the atoms, and another division would give other shares.", "zero_of_the_shifts": "The blank only adds HfO₂ to HfO₂, which should shift nothing, yet its vacuum step lies 0.26 ± 0.05 V from that of the stack with no layer, for an unknown cause. So the zero of these shifts is unsure by about that much, and those from the blank were mostly more negative than the measured ones. This layer's mean shift is negative from the blank and positive from the stack with no layer, so the calculation doesn't show which way it moves a threshold.", "threshold_shift_of_all_cells_V": {"mean": -0.101, "standard_error": 0.06, "cells": 127, "mean_from_the_stack_with_no_layer": 0.162}, "r2SCAN": {"vacuum_step_hafnia_less_silica_eV": -1.784, "slab_gap_eV": 3.442, "highest_filled_state_shares": {"O": 0.94, "Si": 0.01, "Hf": 0.01, "Nb": 0.03, "Ti": 0.01}, "lowest_empty_state_shares": {"O": 0.2, "Si": 0.0, "Hf": 0.01, "Nb": 0.17, "Ti": 0.62}, "threshold_shift_V": 0.432, "largest_force_left_eV_per_angstrom": 0.08, "dopants": {"Nb": {"effective_coordination_number": 4.58, "oxygen_bond_angstrom": 1.897, "share_of_its_oxygens_on_Si": 0.25, "share_of_its_oxygens_on_Hf": 0.25}, "Ti": {"effective_coordination_number": 4.2, "oxygen_bond_angstrom": 1.848, "share_of_its_oxygens_on_Si": 0.13, "share_of_its_oxygens_on_Hf": 0.4}}, "Si_O_Si_bridges": 45, "oxygens_on_one_Si": 6, "O_O_bonds": 0}, "structure_from_the_learned_potentials": {"cell_angstrom": [10.5, 10.5, 29.0], "elements": "O O O O Si O O Si O Si O Si O O O O O Si Si O O Si Si Si O Si O O O Si O O O Si Si O O O Si O Si O O Si O Si O O Si O O O O O Si O O O O O O Si O Si Si O O O Si O O Si O O Hf O O O O O Hf O Hf Hf O O O Hf Hf O Hf Hf O O Hf Hf O O O O O O O O O Hf O O Hf Hf O O O O O O O Hf O O O Hf Hf Hf O Hf Hf O O O Hf O O O Hf O O O Hf O Hf O Hf O O Nb O O Ti O O Nb O O O O O O O O O Nb O Ti O O Ti Nb O Ti", "tags": "11101010110011101010101001111111010100000111000000000001100111001111000111221212221211212222211111112212122121221211212111211122221221122111212211111111111111111111111111", "positions_angstrom": [[2.764, 5.496, 11.35], [7.597, 8.281, 9.512], [1.994, 2.432, 13.247], [5.884, 2.443, 5.423], [2.885, 1.206, 12.66], [0.564, 1.267, 5.338], [9.423, 1.12, 14.661], [8.22, 1.629, 8.223], [8.794, 6.026, 9.32], [3.97, 5.205, 10.268], [4.979, 0.571, 7.188], [3.121, 4.092, 7.606], [7.652, 10.14, 11.281], [0.665, 9.522, 9.708], [1.13, 7.26, 12.459], [8.508, 2.124, 5.183], [9.941, 0.512, 11.651], [9.2, 8.319, 5.8], [1.527, 8.359, 8.964], [8.0, 7.351, 5.194], [5.589, 1.155, 9.667], [5.835, 0.018, 8.441], [7.835, 8.556, 11.097], [1.862, 1.843, 8.7], [3.276, 1.653, 5.554], [4.393, 7.816, 8.974], [8.402, 1.815, 9.843], [3.16, 4.999, 8.902], [10.488, 5.309, 11.259], [1.318, 6.254, 11.181], [7.845, 5.477, 11.82], [1.157, 6.969, 9.726], [7.012, 6.582, 7.471], [9.082, 6.062, 10.926], [3.934, 6.487, 6.092], [3.059, 8.601, 9.423], [9.583, 1.3, 7.42], [5.411, 6.386, 5.398], [4.66, 1.943, 6.372], [0.157, 7.94, 5.151], [6.974, 6.236, 5.87], [2.021, 0.227, 11.705], [3.188, 1.995, 9.567], [7.187, 6.468, 12.971], [1.915, 0.639, 7.608], [9.534, 1.0, 5.816], [1.792, 3.168, 7.738], [2.84, 7.321, 5.233], [8.152, 7.243, 8.431], [7.395, 0.229, 8.035], [2.162, 9.77, 5.347], [4.149, 7.168, 7.534], [7.429, 4.682, 5.551], [3.195, 5.057, 6.318], [1.643, 8.293, 5.73], [7.958, 2.009, 12.555], [4.798, 6.612, 10.027], [9.048, 9.944, 5.549], [7.467, 2.858, 7.465], [9.207, 7.674, 11.339], [4.838, 3.832, 10.502], [8.438, 1.085, 11.337], [4.41, 3.12, 7.462], [1.981, 0.748, 5.963], [4.553, 2.193, 10.378], [0.719, 1.61, 9.778], [5.424, 9.041, 8.832], [4.217, 1.726, 11.891], [7.337, 3.072, 5.857], [9.196, 7.953, 7.403], [1.437, 8.235, 7.327], [0.72, 0.289, 10.73], [7.601, 5.755, 20.052], [5.418, 1.083, 18.887], [2.254, 0.466, 23.421], [0.501, 6.865, 23.846], [1.386, 5.243, 14.417], [2.257, 9.713, 21.837], [6.161, 8.78, 18.07], [5.754, 9.72, 21.834], [9.253, 0.468, 23.419], [5.754, 7.193, 22.034], [9.387, 9.778, 19.683], [5.754, 0.47, 23.418], [7.437, 3.266, 20.15], [2.074, 8.491, 18.141], [5.754, 1.943, 22.028], [7.305, 2.174, 18.285], [7.505, 8.307, 22.317], [7.504, 4.425, 23.791], [5.754, 5.72, 23.422], [0.505, 3.053, 22.319], [4.005, 4.424, 23.794], [0.388, 5.818, 19.705], [7.581, 7.145, 18.576], [0.622, 2.038, 18.252], [8.031, 9.564, 15.843], [5.672, 8.571, 14.49], [2.289, 6.022, 18.009], [7.567, 1.892, 16.339], [0.504, 4.423, 23.791], [9.254, 7.188, 22.025], [2.192, 3.411, 18.226], [7.507, 6.867, 23.844], [7.553, 8.55, 20.216], [7.505, 3.057, 22.317], [2.254, 7.186, 22.031], [5.8, 5.996, 13.694], [4.003, 8.305, 22.321], [9.233, 4.496, 19.681], [7.504, 9.675, 23.792], [0.502, 9.672, 23.788], [2.584, 0.886, 18.528], [2.254, 1.936, 22.03], [4.053, 8.853, 19.945], [0.53, 8.521, 20.21], [4.002, 6.866, 23.849], [5.721, 4.772, 19.783], [9.255, 1.939, 22.03], [6.121, 2.228, 14.247], [3.992, 3.338, 20.152], [2.171, 4.741, 19.721], [4.003, 3.056, 22.319], [3.863, 7.232, 18.376], [3.951, 2.402, 16.237], [2.096, 9.801, 19.667], [2.254, 5.716, 23.423], [5.753, 4.471, 21.836], [4.003, 1.616, 23.845], [4.005, 9.674, 23.794], [3.956, 2.378, 18.288], [7.503, 1.617, 23.843], [9.252, 9.716, 21.834], [7.793, 0.471, 19.325], [5.97, 9.883, 19.702], [9.255, 4.466, 21.833], [0.504, 1.614, 23.849], [8.394, 6.655, 14.084], [0.464, 7.053, 18.082], [7.343, 7.084, 16.483], [9.254, 5.719, 23.417], [0.52, 3.302, 20.162], [0.505, 8.302, 22.316], [2.256, 4.465, 21.838], [5.723, 6.322, 18.518], [0.905, 3.439, 14.482], [4.565, 7.215, 16.444], [0.791, 2.742, 16.168], [9.726, 10.214, 15.718], [6.814, 7.838, 12.133], [0.411, 0.581, 19.794], [4.818, 1.254, 15.111], [9.329, 8.356, 18.252], [0.341, 8.955, 14.836], [3.86, 5.905, 19.994], [9.251, 2.933, 18.326], [3.504, 0.465, 13.973], [10.498, 6.664, 16.052], [9.721, 3.53, 13.833], [8.026, 4.3, 15.459], [2.85, 7.61, 14.507], [8.079, 2.512, 14.543], [9.05, 5.743, 17.923], [6.451, 8.844, 16.149], [5.746, 3.544, 18.145], [10.281, 0.351, 17.315], [8.63, 5.961, 15.793], [1.084, 7.268, 14.354], [5.38, 10.454, 16.239], [4.665, 7.147, 14.677]]}, "structure_after_r2SCAN": {"cell_angstrom": [10.5, 10.5, 29.0], "elements": "O O O O Si O O Si O Si O Si O O O O O Si Si O O Si Si Si O Si O O O Si O O O Si Si O O O Si O Si O O Si O Si O O Si O O O O O Si O O O O O O Si O Si Si O O O Si O O Si O O Hf O O O O O Hf O Hf Hf O O O Hf Hf O Hf Hf O O Hf Hf O O O O O O O O O Hf O O Hf Hf O O O O O O O Hf O O O Hf Hf Hf O Hf Hf O O O Hf O O O Hf O O O Hf O Hf O Hf O O Nb O O Ti O O Nb O O O O O O O O O Nb O Ti O O Ti Nb O Ti", "tags": "11101010110011101010101001111111010100000111000000000001100111001111000111221212221211212222211111112212122121221211212111211122221221122111212211111111111111111111111111", "positions_angstrom": [[2.803, 5.443, 11.327], [7.6, 8.26, 9.523], [2.063, 2.258, 13.199], [5.884, 2.443, 5.423], [2.959, 1.053, 12.586], [0.564, 1.267, 5.338], [9.607, 0.973, 14.516], [8.22, 1.629, 8.223], [8.835, 6.004, 9.245], [4.015, 5.187, 10.25], [4.979, 0.571, 7.188], [3.121, 4.092, 7.606], [7.687, 10.073, 11.321], [0.651, 9.471, 9.655], [1.157, 7.155, 12.405], [8.508, 2.124, 5.183], [9.986, 0.408, 11.615], [9.2, 8.319, 5.8], [1.548, 8.322, 8.949], [8.0, 7.351, 5.194], [5.606, 1.151, 9.655], [5.835, 0.018, 8.441], [7.879, 8.488, 11.104], [1.862, 1.843, 8.7], [3.276, 1.653, 5.554], [4.407, 7.808, 8.974], [8.426, 1.77, 9.839], [3.186, 4.994, 8.898], [10.533, 5.215, 11.158], [1.352, 6.173, 11.116], [7.893, 5.352, 11.69], [1.195, 6.913, 9.68], [7.012, 6.582, 7.471], [9.132, 5.986, 10.842], [3.934, 6.487, 6.092], [3.07, 8.581, 9.434], [9.583, 1.3, 7.42], [5.411, 6.386, 5.398], [4.66, 1.943, 6.372], [0.157, 7.94, 5.151], [6.974, 6.236, 5.87], [2.087, 0.115, 11.605], [3.192, 2.005, 9.562], [7.26, 6.307, 12.87], [1.915, 0.639, 7.608], [9.534, 1.0, 5.816], [1.792, 3.168, 7.738], [2.84, 7.321, 5.233], [8.152, 7.243, 8.431], [7.395, 0.229, 8.035], [2.162, 9.77, 5.347], [4.149, 7.168, 7.534], [7.429, 4.682, 5.551], [3.195, 5.057, 6.318], [1.643, 8.293, 5.73], [8.095, 1.983, 12.503], [4.826, 6.603, 10.02], [9.048, 9.944, 5.549], [7.467, 2.858, 7.465], [9.249, 7.588, 11.297], [4.879, 3.816, 10.482], [8.5, 1.005, 11.304], [4.41, 3.12, 7.462], [1.981, 0.748, 5.963], [4.57, 2.188, 10.355], [0.734, 1.579, 9.784], [5.432, 9.037, 8.824], [4.264, 1.677, 11.857], [7.337, 3.072, 5.857], [9.196, 7.953, 7.403], [1.437, 8.235, 7.327], [0.756, 0.221, 10.682], [7.803, 5.496, 19.896], [5.617, 0.821, 18.757], [2.479, 0.191, 23.238], [0.726, 6.59, 23.662], [1.605, 5.109, 14.333], [2.482, 9.438, 21.654], [6.325, 8.503, 17.94], [5.98, 9.445, 21.651], [9.478, 0.192, 23.236], [5.979, 6.918, 21.851], [9.607, 9.53, 19.486], [5.979, 0.195, 23.235], [7.644, 3.004, 19.986], [2.294, 8.258, 17.948], [5.979, 1.668, 21.845], [7.508, 1.904, 18.157], [7.73, 8.032, 22.134], [7.73, 4.149, 23.608], [5.978, 5.444, 23.239], [0.73, 2.777, 22.136], [4.23, 4.149, 23.611], [0.6, 5.548, 19.535], [7.778, 6.887, 18.421], [0.836, 1.801, 18.131], [8.155, 9.37, 15.695], [5.804, 8.399, 14.347], [2.515, 5.792, 17.859], [7.779, 1.631, 16.224], [0.729, 4.147, 23.608], [9.48, 6.913, 21.842], [2.43, 3.163, 18.072], [7.732, 6.592, 23.661], [7.777, 8.282, 20.043], [7.73, 2.782, 22.134], [2.479, 6.91, 21.848], [5.872, 5.8, 13.559], [4.228, 8.03, 22.138], [9.44, 4.25, 19.502], [7.729, 9.4, 23.609], [0.728, 9.397, 23.605], [2.79, 0.629, 18.355], [2.479, 1.66, 21.847], [4.262, 8.576, 19.787], [0.75, 8.234, 19.998], [4.227, 6.59, 23.666], [5.932, 4.494, 19.601], [9.48, 1.663, 21.847], [6.276, 1.921, 14.171], [4.217, 3.077, 19.978], [2.401, 4.493, 19.548], [4.228, 2.781, 22.136], [4.104, 6.987, 18.231], [4.098, 2.161, 16.064], [2.321, 9.541, 19.482], [2.478, 5.441, 23.24], [5.978, 4.196, 21.653], [4.228, 1.34, 23.662], [4.23, 9.399, 23.611], [4.17, 2.109, 18.106], [7.728, 1.342, 23.66], [9.476, 9.441, 21.651], [7.993, 0.196, 19.175], [6.188, 9.628, 19.547], [9.48, 4.19, 21.65], [0.729, 1.339, 23.666], [8.492, 6.443, 13.961], [0.684, 6.837, 17.966], [7.531, 6.877, 16.337], [9.479, 5.443, 23.234], [0.746, 3.039, 19.984], [0.73, 8.027, 22.133], [2.481, 4.189, 21.655], [5.934, 6.025, 18.317], [1.065, 3.316, 14.438], [4.785, 7.041, 16.281], [0.944, 2.568, 16.099], [9.836, 10.062, 15.6], [6.874, 7.712, 12.105], [0.644, 0.309, 19.66], [4.94, 0.97, 14.97], [9.522, 8.101, 18.077], [0.468, 8.808, 14.772], [4.093, 5.655, 19.839], [9.451, 2.678, 18.19], [3.594, 0.226, 13.834], [10.65, 6.475, 15.932], [9.869, 3.462, 13.846], [8.05, 4.104, 15.373], [2.976, 7.514, 14.392], [8.224, 2.345, 14.472], [9.238, 5.49, 17.77], [6.58, 8.619, 16.015], [5.958, 3.266, 17.97], [10.397, 0.132, 17.228], [8.779, 5.736, 15.651], [1.21, 7.127, 14.283], [5.521, 10.222, 16.162], [4.766, 6.988, 14.512]]}, "run_times": ["melt and quench of 2 cells with the learned potential PET-MAD, 64 runs (170 atoms): 3,146 to 6,176 s each on 4 vCPUs (AMD EPYC, Intel Xeon).", "r²SCAN relaxation, 128 runs (170 atoms): 121 to 944 s each on 16 vCPUs (AMD EPYC, Intel Xeon).", "HSE06 single point, 4 runs (170 atoms): 525 to 1,645 s each on 16 vCPUs (AMD EPYC, Intel Xeon)."]}